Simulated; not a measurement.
{"formula": "Ca2Rh5AlP2", "space_group": "P4/mbm", "property": "optical response and colour of a metal", "method": {"name": "r²SCAN", "program": "dft", "known_error": "In our tests on 21 metals, its reflectance near 633 nm missed the measured one by 4 percentage points in the median, but by 19 to 28 in copper, TiN and AuAl₂, and in an earlier test by 38 in VN."}, "notes": ["The spectrum is that of independent particles, without local fields or spin–orbit coupling. The free electrons' damping isn't calculated, but taken as 0.1 eV. The transitions between bands are smeared by 0.1 eV, and their lifetimes, which would smooth peaks and dips, are left out.", "A reflectance is a flat surface's at normal incidence, and the colour is that of its mirror reflection in daylight. They and ε are means over polarisations. The film is free-standing and has that mean ε, and the sunlight is AM1.5G. The sphere is far smaller than the wavelength, and a value for a range is a mean over photon energy.", "The lowest plasmon is taken as the first energy at which ε₁ rises through zero with an ε₂ under 2, or under 5 if that zero is sharp. The strongest peak of energy loss can lie far higher. Over 8 eV ε₁ often grazes zero, so the plasmon can be many eV wide, and another zero could have counted. Its energy hasn't been tested against measurement."], "structure": {"cell": {"a": 9.686, "c": 3.335}, "sites": [["Ca", "4g", 0.1737, 0.6737, 0], ["Rh", "2c", 0, 0.5, 0.5], ["Rh", "8j", 0.0697, 0.2146, 0.5], ["Al", "2a", 0, 0, 0], ["P", "4g", 0.374, 0.874, 0]], "relaxed_in": "r²SCAN", "starting_structure": "a calculated one from the Alexandria database"}, "values": {"unscreened_plasma_energy_of_free_electrons_eV": 3.36, "least_unscreened_plasma_energy_over_polarisations_eV": 1.91, "polarisation_of_plasmon_and_onset": "along c", "lowest_plasmon_eV": 18.1, "interband_onset_eV": null, "reflectance_percent": {"450 nm": 46, "550 nm": 52, "633 nm": 50, "650 nm": 51}, "permittivity_at_633_nm": {"ε1": 1.2, "ε2": 17}, "interband_ε2": {"0.5 eV": 36, "0.75 eV": 30, "1 eV": 31, "1.25 eV": 24, "1.5 eV": 21, "2 eV": 16, "3 eV": 9.1, "5 eV": 7.5}, "colour_CIELAB": {"L*": 77, "a*": -4, "b*": 5, "C*": 6}, "sunlight_absorbed_by_an_opaque_piece_percent": 47, "daylight_through_a_10_nm_film_percent": 27, "width_of_hyperbolic_range_eV": 0.0, "absorption_of_a_small_sphere_in_water_um2_per_um3": {"400 to 700 nm": 19, "700 to 1350 nm": 5.4}, "mean_interband_ε2_from_800_to_2500_nm": 28}, "ground_state": {"method": "r²SCAN", "program": "dft", "energy_above_hull_meV_per_atom": 75, "magnetic_order": "none"}, "notes_on_the_results": {"notes": ["The free electrons' plasma energy is 3.36 eV (1.9 across c and 5.2 along c). The plasmon is given for light polarised along c, where the crystal conducts best. That polarisation's ε₁ first rises through zero at 3.08 eV, but with an ε₂ of 6.6 that is too damped to count as a plasmon. The lowest zero that is sharp, or has little loss, is the plasmon at 18.10 eV.", "For light polarised along c, the ε₂ of the transitions between bands is already over 1 at 0.3 eV, the lowest energy that is looked at, so no onset is given. A clear window, in which it stays under 1 just above the plasmon, is looked for only where the plasmon lies under 5 eV.", "At 633 nm, by axis, ε is 4.3 + 16i across c and −4.9 + 17i along c. Depending on the polarisation, it reflects 47% across c and 58% along c, a contrast of 11 points.", "The absorption of a small sphere of it in water has no strong, clear peak between 0.5 and 5 eV, but rises to 53 μm² per μm³ by 5 eV. The sphere's plasmon needs ε₁ near −3.5 and a small ε₂.", "From 0.37 eV to 3.08 eV, ε₁ is negative for one polarisation and positive for another, and that is the widest of several such stretches. But to count as hyperbolic it has to be larger in size than ε₂ in both, and no such range is 0.05 eV wide. Within that stretch it comes nearest at 1.36 eV, where ε is 9.2 + 21i across c and −15 + 24i along c."]}, "run_times": {"this_property": ["r²SCAN single point with independent-particle optics (20 atoms, 224 k-points, 112-point k-mesh for the optics, 286 bands, k·p interpolation between the k-points): 7.0 min on 4 vCPUs (Intel Xeon)."]}}